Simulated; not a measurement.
{"formula": "Y2N", "space_group": "R-3m", "property": "phonon-limited electrical resistivity", "method": {"name": "An attempt at harmonic phonons and their coupling to the electrons by linear response in r²SCAN, without spin–orbit coupling, and then at the Boltzmann equation, whose result our own script scales to the converged plasma energy", "program": "dft", "known_error": "In our tests it gave 0.35 to 1.6 times the measured resistivities of 37 compounds, and typically 0.85 times."}, "notes": ["The second relaxation and the linear response have no dispersion forces."], "caution": "Some of these results are doubtful; see the notes after them.", "values": {"resistivity_300K_microohm_cm": null}, "structure": {"cell": {"a": 3.509, "c": 17.685}, "sites": [["Y", "6c", 0, 0, 0.2585], ["N", "3a", 0, 0, 0]], "relaxed_in": "r²SCAN+rVV10", "starting_structure": "a calculated one from the Alexandria database"}, "ground_state": {"method": "r²SCAN+rVV10", "program": "dft", "energy_above_hull_meV_per_atom": 81, "magnetic_order": "antiferromagnetic"}, "notes_on_the_results": {"notes": ["No value is given. The ground state has moments, which a run in PBEsol didn't keep, and this calculation is of the crystal without them.", "The run's numbers follow all the same. They may be far off.", "The DFT code relaxed the crystal again in r²SCAN, where its volume is 0.1% larger. Linear response gave its harmonic phonons and their coupling to the electrons, on a mesh that stands for a supercell 12 Å wide. The electrons' smearing of 0.4 eV, with which the phonons were calculated, can hide a weak charge-density wave. For the sums over the Fermi surface, the phonons and their coupling were interpolated onto a much denser mesh.", "By the Boltzmann equation, phonons give a perfect crystal 45.5 μΩ cm at 300 K, as the inverse of its mean conductivity. It is 34.7 in the plane of a and b, and 122 along c.", "Carriers, in r²SCAN: a plasma energy of 3.43 eV, 0.66 states per eV per atom at the Fermi level, and a root mean square speed of 0.38 × 10⁶ m/s. The plasma energy is a root mean square over directions. It is 3.93 in the plane of a and b, and 2.08 along c.", "Scattering: λ = 0.47, and λ_tr = 0.51 with each collision counted by how much it turns the current. Half of λ_tr comes from phonons under 21.9 meV. The lifetime, by Drude's formula, is 9.15 fs.", "In μΩ cm, the resistivity is 1207 λ_tr over the square of the plasma energy in eV, times 0.91 for how fully 300 K excites the phonons, and times 0.96 for the rest: the current favours the states that scatter least, and the bands change within kT of the Fermi level. With only the temperature and the phonons' excitation changed, as in Ziman's formula, it rises by 0.393% per K at 300 K, and falls to 5.23 μΩ cm at 77 K, where that formula errs high. Half of the resistivity at 77 K comes from phonons under 17.7 meV.", "The mean free path, weighted by the current, is 3.83 nm. A square wire 8 nm wide along the best of three directions at right angles would have 47.2 μΩ cm, if its walls scatter every electron diffusely. Wires in other directions may differ: in our two tests on cubic metals, they gave up to 7% more in NiAl, and about twice as much in ReO₃.", "By Drude's formula, the resistivity is scaled from the plasma energy on the Fermi surface's mesh to the converged one. The mean free path isn't scaled, and its change with the mesh isn't given. With an eighth of the points on the mesh for the Fermi surface, the resistivity comes out 1% lower, and the wire's differs by 1%. The full mesh's density of states is within 3% of the converged one. The phonons' own mesh wasn't refined. The phonons were calculated directly at none of the wavevectors that would double the primitive cell, so an instability there could be missed.", "The remaining notes are on the crystal's structure and ground state.", "Only some starts reach its moments, and DFT often gives such a metal moments that the real one lacks, so this one's may not be real."]}, "run_times": {"this_property": ["r²SCAN single point (3 atoms, 196 k-points): 7 s on 4 vCPUs (Intel Xeon).", "r²SCAN relaxation (3 atoms, 784 k-points, 5 steps): 8 s on 4 vCPUs (Intel Xeon).", "r²SCAN relaxation (3 atoms, 4,000 k-points, 3 steps): 11 s on 16 vCPUs (Intel Xeon).", "r²SCAN DFPT electron–phonon coupling with its ground state, Boltzmann resistivity and Eliashberg equations (3 atoms, 675 k-points, 25-point q-mesh, 25,000-point fine k- and q-mesh): 20 min on 16 vCPUs (Intel Xeon).", "Together these used 5.3 vCPU-hours."]}}